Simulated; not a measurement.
{"formula": "Ni4AgZn5", "space_group": "P4/mmm", "property": "relaxed structure and formation energy", "method": {"name": "r²SCAN", "program": "dft", "known_error": "On alloys and other crystals with few anions or none in our tests, it missed measured formation enthalpies by 0.05 eV per atom and volumes by 1.5% on average. Its competing phases and elements may have used any of our builds. Put on one zero, their energies agreed within 0.13 meV per atom in nine of ten, but about one magnetic run in fifty ended in another state."}, "notes": ["A learned potential took the relaxation's first steps, and DFT finished it. No distortion of lower symmetry was looked for, except any that an order of spins or orbitals brings, so the crystal may be unstable against one.", "The hull is built from a list of measured and predicted phases of these elements, in the same method. Most of those were relaxed by a learned potential and then loosely by DFT, which in a few left the potential's cell as it was.", "In our tests the cohesive energies of 22 transition metals missed by 0.4 eV per atom on average, and a compound carries its elements' errors in proportion.", "The states at the Fermi level are averaged over about 0.1 eV.", "A label such as Ni1 counts that element's sites, in the structure's order.", "The formation energy is relative to ferromagnetic fcc Ni, fcc Ag and hcp Zn.", "Our list of phases has no other structure of this formula, so none was compared."], "values": {"formation_energy_eV_per_atom": -0.207, "energy_above_hull_meV_per_atom": 12, "cohesive_energy_eV_per_atom": 3.09, "band_gap_eV": 0.0, "states_at_fermi_level_per_eV_per_atom": 0.32, "unenhanced_sommerfeld_coefficient_mJ_per_K2_per_mol_of_atoms": 0.75, "density_g_per_cm3": 8.99, "volume_Å3_per_atom": 12.36, "magnetic_order": "none", "dimensions_of_bonding": 3, "is_polar": false, "nearest_neighbours_Å": {"Ni–Zn": 2.48, "Ag–Ag": 2.72}, "neighbours": {"Ni1": "8 Zn (4 at 2.48 and 4 at 2.49 Å) and 4 Ni at 2.72 Å [cuboctahedron]", "Ni2": "8 Zn at 2.48 Å and 4 Ni at 2.72 Å", "Ag": "4 Ag at 2.72 Å and 8 Zn at 2.83 Å [cuboctahedron]", "Zn1": "8 Ni at 2.48 Å and 4 Zn at 2.72 Å", "Zn2": "4 Ni at 2.48 Å, 4 Zn at 2.72 Å and 4 Ag at 2.83 Å", "Zn3": "8 Ni (4 at 2.48 and 4 at 2.49 Å) and 4 Zn at 2.72 Å"}, "shortest_distances_of_other_pairs_Å": {"Ni–Ag": 3.63}, "lowest_mixture_of_other_formulas": [{"formula": "NiZn", "space_group": "P4/mmm", "share_of_atoms": 0.714, "formation_energy_eV_per_atom": -0.254, "structure_is_from": "the Materials Project"}, {"formula": "Ni16Zn53", "space_group": "Cmce", "share_of_atoms": 0.186, "formation_energy_eV_per_atom": -0.201, "structure_is_from": "the Materials Project"}, {"formula": "Ag", "share_of_atoms": 0.1}], "energy_above_that_mixture_meV_per_atom": 12}, "structure": {"cell": {"a": 2.723, "c": 16.671}, "sites": [["Ni", "2g", 0, 0, 0.218], ["Ni", "2g", 0, 0, 0.4062], ["Ag", "1a", 0, 0, 0], ["Zn", "1d", 0.5, 0.5, 0.5], ["Zn", "2h", 0.5, 0.5, 0.124], ["Zn", "2h", 0.5, 0.5, 0.3125]], "relaxed_in": "r²SCAN", "before_relaxation": {"source": "a calculated one from the Alexandria database", "space_group": "P4/mmm", "cell": {"a": 2.741, "c": 17.217}, "sites": [["Ni", "2g", 0, 0, 0.217], ["Ni", "2g", 0, 0, 0.4058], ["Ag", "1a", 0, 0, 0], ["Zn", "1d", 0.5, 0.5, 0.5], ["Zn", "2h", 0.5, 0.5, 0.1229], ["Zn", "2h", 0.5, 0.5, 0.3122]]}}, "notes_on_the_results": {"notes": ["The relaxed crystal is itself among the listed phases, one from Alexandria.", "No lower state came from starting with parallel spins."]}, "run_times": {"relaxation_and_ground_state": ["The learned potential PET-OMat, first guess at the structure, which DFT may not use (10 atoms): 7 s on 4 vCPUs (AMD EPYC).", "r²SCAN single point, 5 runs (10 atoms): from 9 s (72 k-points, spin-polarised) to 20 s (324 k-points, spin-polarised, light settings) on 4 vCPUs (AMD EPYC), summing to 68 s.", "r²SCAN relaxation, 2 runs (10 atoms): 11 s (392 k-points, 6 steps) and 12 s (676 k-points, 5 steps) on 16 vCPUs (AMD EPYC).", "r²SCAN single point with band energies (10 atoms, 392 k-points, bands at 198 k-points): 11 s on 16 vCPUs (AMD EPYC).", "Together these used 14 vCPU-minutes."]}}